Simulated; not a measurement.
{"formula": "TlPt3O4", "space_group": "Fm-3m", "property": "electric field gradients and quadrupole couplings", "method": {"name": "r²SCAN", "program": "dft", "known_error": "In our tests on 74 crystals, 83 quadrupole couplings of various elements lay typically 10% from the measured ones, and within 25% four times in five, though small ones can be far off."}, "notes": ["The gradients are for atoms at rest. Vzz is the tensor's principal value of largest size. A coupling is the size of eQVzz/h, for the isotope's tabulated quadrupole moment Q (Stone, IAEA, INDC(NDS)-0833, 2021). A site's number counts its element's sites in the structure's order.", "Spin–orbit coupling is left out, which can move the gradients at and beside Tl and Pt. In our tests it moved some heavy elements' by next to nothing, and Bi's in Bi₂Se₃ by over half.", "The remaining notes are on the crystal's structure and ground state.", "In our tests on compounds of Rh, Ir, Pd, Pt or Au with oxygen or a halogen, the gap in r²SCAN was typically 30 to 50% narrower than HSE06's, which may itself be too wide.", "With spin–orbit coupling a gap in r²SCAN is usually too narrow, so it needn't be nearer the real one than the gap without."], "structure": {"cell": {"a": 9.686}, "sites": [["Tl", "4a", 0, 0, 0], ["Tl", "4b", 0.5, 0.5, 0.5], ["Pt", "24d", 0, 0.25, 0.25], ["O", "32f", 0.1426, 0.1426, 0.1426]], "relaxed_in": "r²SCAN", "starting_structure": "a calculated one from the Materials Project"}, "values": {"sites": {"Tl1": {"Vzz_1e21_V_per_m2": 0.0}, "Tl2": {"Vzz_1e21_V_per_m2": 0.0}, "Pt": {"Vzz_1e21_V_per_m2": null}, "O": {"Vzz_1e21_V_per_m2": -8.09, "asymmetry": 0.0, "Vzz_axis": "along ⟨111⟩", "isotope": "17O", "quadrupole_coupling_size_MHz": 5.01, "highest_NQR_line_MHz": 1.5}}}, "ground_state": {"method": "r²SCAN", "program": "dft", "energy_above_hull_meV_per_atom": 0, "magnetic_order": "none"}, "notes_on_the_results": {"notes": ["In 10²¹ V/m², Vzz comes out as +5.29 (asymmetry 0.15) at Pt. That isn't given as a value, since it's what is left of large parts that cancel, on which our codes have disagreed.", "Among the atoms of O, Vzz lies along 4 different directions.", "By Löwdin's projections, O's p orbital along the axis of Vzz holds 1.74 electrons, and the two across it 1.58 each on average. These counts move charge from anions to cations, so they compare only between sites with like neighbours, and to about 0.03 electron. In our tests an imbalance of under 0.2 electron followed the gradient poorly."]}, "run_times": {"this_property": ["r²SCAN single point with electric field gradients (16 atoms, 6×6×6 k-mesh): 16 s on 4 vCPUs (Intel Xeon).", "r²SCAN single point (16 atoms, 6×6×6 k-mesh): 16 s on 4 vCPUs (Intel Xeon).", "Together these used 2.1 vCPU-minutes."]}}